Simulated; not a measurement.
{"step": "Cu(P(CH3)3)(Cp)* → Cu(P(CH3)3)* + (Cp)*", "abbreviations": {"Cp": "cyclopentadienyl, C5H5"}, "face": "θ-CuAl₂(101)", "about": "Part of a network of reactions for the thermal atomic layer deposition of CuAl2 on itself. The slab was cut from the crystal at rev-vdW-DF2's lattice (a = 6.044, c = 4.870 Å), and is 6.3 Å thick, with its lowest 42% of atoms held and Al and Cu outermost. In rev-vdW-DF2 its surface energy is 20% above that of the lowest face that was tried, (001), at chemical potentials midway between those of the film's equilibria with its two neighbouring solids. In rev-vdW-DF2's tests of this slab with Cl, CO and an adatom, a finer k-mesh than the energies' moved an energy of adsorption by up to 0.03 eV (2.5%), a wider cell (where the site was the same) by 0.01 eV (1.1%), and more held layers by 0.11 eV (10.4%), where the percentages are of those energies' mean size. By rev-vdW-DF2's static energies this ending would take up more Al even at the film's Al-poor limit, so a lone fragment here binds to a face that would probably be partly covered. The film is taken to be this form of the crystal, though it may grow in another, or be amorphous.", "method": "Plane-wave PAW DFT in our DFT code. rev-vdW-DF2 made the structures and vibrations, from starts that learned potentials proposed, and r²SCAN+rVV10, optB88-vdW and RPBE are single points on those structures. optB88-vdW is close kin to rev-vdW-DF2, so their agreement shows little, and RPBE has no dispersion, so it binds large fragments too weakly. A star marks what is adsorbed. Each fragment is alone in its cell on a clean face, where a film that grows is crowded and rough. Energies are electronic, with no zero-point energy unless they say so. The slab is Al64Cu32, with its lowest 40 atoms held, in a cell of 1.88 nm² by 25 Å, with a dipole correction. Its k-mesh is 2×2 shifted for structures and 2×2 shifted for energies, which are extrapolated from a Gaussian smearing of 0.2 eV. Each energy had a search for lower electronic states. rev-vdW-DF2's also tested for a magnet, and the other methods have spin only where it found one. Wavenumbers are with the slab held still, so by the reduced mass the stretch of a bond to one of its atoms is too low, by up to about half where that atom is much the lighter. Reactants and products are each at their lowest found, and apart, from runs that aren't among those timed here. For a metal complex that any cycle doses, a whole silane, H2, O2, O3 and N2O, that is only among the forms in which it lands from the gas. Free molecules and solids were relaxed in rev-vdW-DF2 too, in cells and meshes of their own, and each method has one cutoff for them and the slab. Atoms count as bonded within 1.22 times the sum of their covalent radii plus 0.1 Å, and hollows of different stacking aren't told apart.", "search": "The learned potential PET-MAD began 32 scans, and refined the lowest, which it also tried at 24 other places. Another learned potential climbed from 32 copies of the lowest tops. DFT tried 4 of the lowest paths, and a lower one may exist. Moves between sites and conformers are taken to be faster than the step. One calculator jumped between all these structures, which is the likely cause of any warning on its trajectory's energy.", "known_errors": ["Against 15 barriers of small molecules on Ru, Rh, Ir and NiAl, derived from measurements (three are those of functionals that match molecular beams, one of them RPBE), the mean absolute error was 0.41 eV (46% of the mean size) in rev-vdW-DF2, 0.50 (55%) in r²SCAN+rVV10, 0.35 (39%) in optB88-vdW and 0.16 (18%) in RPBE. On average rev-vdW-DF2 put the 7 from the gas 0.56 eV (77%) too low, the 5 splittings on the surface 0.29 eV (31%) too low and the 3 recombinations 0.28 eV (22%) too high. In rev-vdW-DF2, 29 differences between them of over 0.2 eV (0.87 on average) were 58% off, and 86% had the right sign. So rev-vdW-DF2 missed our pass mark (0.2 eV and 25%, with differences under 50% off and 85% right in sign). RPBE met it. Trends between faces are barely tested. No measured case had a halogen, a precursor or a large ligand, or was on Mo or a silicide.", "In all 26 whole reactions that were checked against tabulated enthalpies (of metal halides, carbonyls and RuO₄), all four methods put the way from the gaseous precursor to the film too far uphill, by a mean 1.6 to 1.9 eV a molecule (47% to 57% of the mean size). Their spread doesn't show this error, and how it's shared among the steps is unknown.", "A random 162 steps were searched again on PET-MAD alone, about three times as hard and from another seed. In rev-vdW-DF2 its top was over 0.1 eV lower (about 14% of a typical barrier) in 24, and that much higher in 11. Only 10 of the lower ones were converged saddles that lead to the products, and those were at most 0.5 eV lower.", "As a test of the program alone, VASP made r²SCAN+rVV10 single points on the same structures for 1099 steps of smaller fragments without spin. Its barriers differed from our DFT code's by a mean 0.004 eV (0.6% of their mean size), and by at most 0.03."], "outcome": "The top is a saddle that was converged on DFT's forces, with a negative curvature along its mode. DFT relaxations from its two sides gave the structures before and after it. Those could stop at 0.05 eV/Å, so either may be a shelf and no true minimum.", "top_above_the_reactants_eV": {"rev-vdW-DF2": 0.06, "r²SCAN+rVV10": 0.03, "optB88-vdW": 0.06, "RPBE": 0.1, "range": "0.07 eV, of values near zero (0.03 eV without RPBE)"}, "top_above_the_free_molecule_eV": {"rev-vdW-DF2": -1.66, "r²SCAN+rVV10": -1.89, "optB88-vdW": -1.81, "RPBE": -0.22, "range": "1.67 eV, 120% of their mean size (0.23 eV without RPBE)", "signs": "agree"}, "reaction_energy_eV": {"rev-vdW-DF2": -0.94, "r²SCAN+rVV10": -1.16, "optB88-vdW": -0.83, "RPBE": -0.85, "range": "0.33 eV, 35% of their mean size (0.33 eV without RPBE)", "signs": "agree"}, "rates": {"about": "By transition-state theory, at kT/h over the highest in free energy of the top and the two sides, with no tunnelling, diffusion or count of equivalent paths. Where two fragments meet, a constant is per site, and is to be multiplied by both coverages. The adsorbate's atoms vibrate harmonically on a rigid slab, with imaginary modes and those under 50 cm⁻¹ raised to that, which understates the entropy of what is loosely bound.", "°C": [200, 300, 400], "forward": {"rev-vdW-DF2_zero_point_change_to_the_top_eV": 0.0, "rev-vdW-DF2_prefactor_over_the_top_at_300_°C_per_s": "2.5e+12", "log10_rate_constant_per_s": {"rev-vdW-DF2": [11.7, 11.8, 11.9], "r²SCAN+rVV10": [12.0, 12.1, 12.2], "optB88-vdW": [11.7, 11.8, 11.9], "RPBE": [11.3, 11.5, 11.6], "range": [0.7, 0.6, 0.6], "range_without_RPBE": [0.3, 0.3, 0.3]}}, "backward": {"rev-vdW-DF2_zero_point_change_to_the_top_eV": -0.01, "rev-vdW-DF2_prefactor_over_the_top_at_300_°C_per_s": "2.6e+12", "log10_rate_constant_per_s": {"rev-vdW-DF2": [1.8, 3.7, 5.0], "r²SCAN+rVV10": [-0.1, 2.1, 3.6], "optB88-vdW": [3.0, 4.7, 5.8], "RPBE": [2.3, 4.1, 5.4], "range": [3.1, 2.6, 2.2], "range_without_RPBE": [3.1, 2.6, 2.2]}}, "from_the_gas": {"about": "Of an ideal gas that is trapped at every collision, and then either leaves or takes this step, on 15 sites a nm².", "collisions_per_site_and_s_at_10_Pa": [5600.0, 5100.0, 4700.0], "log10_chance_per_collision": {"rev-vdW-DF2": [0.0, 0.0, 0.0], "r²SCAN+rVV10": [0.0, 0.0, 0.0], "optB88-vdW": [0.0, 0.0, 0.0], "RPBE": [-3.8, -4.0, -4.1], "range": [3.8, 4.0, 4.1], "range_without_RPBE": [0.0, 0.0, 0.0]}}}, "in_rev-vdW-DF2": {"apart": {"Cu(P(CH3)3)(Cp)*": "Cu to 2 Al and 1 Cu; C to 1 Al", "Cu(P(CH3)3)*": "Cu to 5 Al and 1 Cu", "(Cp)*": "C to 1 Al; C to 1 Cu"}, "along_the_path": {"before": {"eV_against_the_top_on_the_structures_mesh": -0.01, "parting_Cu1–C19_Å": 2.36, "bonded": "Cu to 2 Al and 1 Cu; C to 1 Al"}, "top": {"eV_against_the_top_on_the_structures_mesh": 0.0, "parting_Cu1–C19_Å": 2.54, "bonded": "Cu to 2 Al and 1 Cu; C to 1 Al"}, "after": {"eV_against_the_top_on_the_structures_mesh": -0.83, "parting_Cu1–C19_Å": 3.74, "bonded": "Cu to 5 Al and 1 Cu; C to 1 Al (×2)"}}, "at_the_top": {"bonds_to_the_slab_Å": {"Cu1–Al(s)": [2.45, 2.53], "Cu1–Cu(s)": [2.55], "C15–Al(s)": [2.15]}, "own_bonds_Å": {"Cu1–P6": 2.29, "C2–P6": 1.83, "P6–C7": 1.84, "P6–C11": 1.84, "C15–C17": 1.44, "C17–C19": 1.4, "C19–C21": 1.44, "C15–C23": 1.44, "C21–C23": 1.39}, "bader_charge_e": -0.72, "bader_charges_e": {"Cu1": -0.25, "C2": -0.55, "P6": 1.52, "C7": -0.52, "C11": -0.53, "C15": -0.46, "C17": -0.08, "C19": -0.1, "C21": -0.09, "C23": -0.09}, "work_function_eV": {"clean": 4.58, "with_it": 3.81}, "d_band_centre_of_the_bonded_atoms_when_clean_eV": -3.3, "largest_move_of_a_slab_atom_Å": 0.15, "wavenumbers_cm-1": "18 33 41 55 58 73 89 105 111 115 141 155 163 186 205 224 233 251 256 259 327 583 590 646 678 704 709 716 765 774 811 817 824 828 833 844 932 933 938 976 1000 1042 1054 1108 1235 1266 1270 1291 1323 1358 1390 1396 1396 1406 1410 1416 1424 1440 2927 2938 2945 3010 3018 3022 3023 3030 3040 3080 3111 3121 3128 3139", "structure_Å": "Cu1 0.00 0.00 1.33; C2 1.70 -2.79 2.90; H3 2.67 -2.47 2.50; H4 1.83 -3.28 3.88; H5 1.26 -3.51 2.20; P6 0.58 -1.36 3.08; C7 1.32 -0.48 4.51; H8 2.29 -0.06 4.22; H9 0.67 0.34 4.84; H10 1.48 -1.18 5.35; C11 -0.90 -2.16 3.82; H12 -0.62 -2.74 4.71; H13 -1.34 -2.84 3.07; H14 -1.66 -1.42 4.10; C15 -1.62 3.70 2.16; H16 -2.14 4.66 2.22; C17 -2.23 2.45 2.54; H18 -3.30 2.25 2.57; C19 -1.21 1.57 2.91; H20 -1.39 0.59 3.34; C21 0.05 2.25 2.77; H22 1.03 1.86 3.01; C23 -0.20 3.55 2.32; H24 0.55 4.32 2.16; Al(s) 0.82 1.34 -0.65; Cu(s) -1.71 0.95 -0.31; Al(s) -1.39 -1.48 -0.05; Al(s) -1.66 3.59 0.01"}}, "notes": ["Whatever has over nine atoms other than H is in a wider cell than the rest. Each energy is taken against its own cell's clean slab."], "doubts": ["Some of these results are doubtful; see the notes after them."], "notes_on_the_results": {"doubts": ["On a rigid slab the saddle has no imaginary mode, so its lowest one is left out of the rates."]}, "run_times": ["a search for a fragment's poses with the learned potential PET-MAD (120 atoms): 1,243 s on 16 vCPUs (Intel Xeon).", "a search for a step's saddles with the learned potential PET-MAD (120 atoms): 2,020 s on 16 vCPUs (Intel Xeon).", "rev-vdW-DF2 search for a saddle and its ends in our DFT code, with the learned potential PET-MAD choosing the steps, 5 runs (120 atoms): 280 to 2,020 s each on 16 vCPUs (AMD EPYC, Intel Xeon).", "rev-vdW-DF2 relaxation of a slab in our DFT code (96 atoms): 142 s on 16 vCPUs (Intel Xeon).", "rev-vdW-DF2 single point on a slab in our DFT code, with a search for lower electronic states, 3 runs (96 to 120 atoms): 40 to 234 s each on 16 vCPUs (AMD EPYC, Intel Xeon).", "r²SCAN+rVV10 single point on a slab in our DFT code, with a search for lower electronic states, 2 runs (96 to 120 atoms): 136 to 301 s each on 16 vCPUs (Intel Xeon).", "optB88-vdW single point on a slab in our DFT code, with a search for lower electronic states, 2 runs (96 to 120 atoms): 31 to 48 s each on 16 vCPUs (AMD EPYC).", "RPBE single point on a slab in our DFT code, with a search for lower electronic states, 2 runs (96 to 120 atoms): 27 to 48 s each on 16 vCPUs (AMD EPYC).", "searches for saddles and their ends with a learned potential, and not DFT (120 atoms): 26 s on one shared H100.", "rev-vdW-DF2 force constants of an adsorbate by finite differences in our DFT code, 4 runs (120 atoms): 1,114 to 2,949 s each on 16 vCPUs (Intel Xeon)."]}